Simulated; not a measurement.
{"formula": "K3Sn(CO3)(PO4)", "space_group": "P2_1/m", "property": "electric field gradients and quadrupole couplings", "method": {"name": "r²SCAN", "program": "dft", "known_error": "In our tests on 74 crystals, 83 quadrupole couplings of various elements lay typically 10% from the measured ones, and within 25% four times in five, though small ones can be far off."}, "notes": ["The gradients are for atoms at rest. Vzz is the tensor's principal value of largest size. A coupling is the size of eQVzz/h, for the isotope's tabulated quadrupole moment Q (Stone, IAEA, INDC(NDS)-0833, 2021). A site's number counts its element's sites in the structure's order.", "Spin–orbit coupling is left out, which can move the gradients at and beside Sn. In our tests it moved some heavy elements' by next to nothing, and Bi's in Bi₂Se₃ by over half.", "The remaining notes are on the crystal's structure and ground state.", "The gap in r²SCAN is typically 20 to 30% too narrow, by our tests."], "caution": "Some of these results are doubtful; see the notes after them.", "values": {"sites": {"K1": {"Vzz_1e21_V_per_m2": 3.1, "asymmetry": 0.97, "isotope": "39K", "quadrupole_coupling_size_MHz": 4.52, "highest_NQR_line_MHz": 2.59}, "K2": {"Vzz_1e21_V_per_m2": -2.61, "asymmetry": 0.36, "Vzz_axis": "at 38° to its shortest bond (to O)", "isotope": "39K", "quadrupole_coupling_size_MHz": 3.81, "highest_NQR_line_MHz": 1.94}, "Sn": {"Vzz_1e21_V_per_m2": -23.5, "asymmetry": 0.08}, "C": {"Vzz_1e21_V_per_m2": 2.92, "asymmetry": 0.38}, "P": {"Vzz_1e21_V_per_m2": -2.28, "asymmetry": 0.71}, "O1": {"Vzz_1e21_V_per_m2": 9.03, "asymmetry": 0.71, "isotope": "17O", "quadrupole_coupling_size_MHz": 5.59, "highest_NQR_line_MHz": 1.55}, "O2": {"Vzz_1e21_V_per_m2": 7.59, "asymmetry": 0.17, "isotope": "17O", "quadrupole_coupling_size_MHz": 4.7, "highest_NQR_line_MHz": 1.4}, "O3": {"Vzz_1e21_V_per_m2": -11.9, "asymmetry": 0.98, "isotope": "17O", "quadrupole_coupling_size_MHz": 7.4, "highest_NQR_line_MHz": 1.96}, "O4": {"Vzz_1e21_V_per_m2": -12.7, "asymmetry": 0.82, "isotope": "17O", "quadrupole_coupling_size_MHz": 7.87, "highest_NQR_line_MHz": 2.14}, "O5": {"Vzz_1e21_V_per_m2": 12.1, "asymmetry": 0.14, "isotope": "17O", "quadrupole_coupling_size_MHz": 7.51, "highest_NQR_line_MHz": 2.24}, "O6": {"Vzz_1e21_V_per_m2": 8.45, "asymmetry": 0.26, "isotope": "17O", "quadrupole_coupling_size_MHz": 5.23, "highest_NQR_line_MHz": 1.55}}}, "structure": {"cell": {"a": 6.215, "b": 7.03, "c": 9.838, "beta": 95.31}, "sites": [["K", "2e", 0.223, 0.25, 0.4196], ["K", "4f", 0.2941, 0.0044, 0.7642], ["Sn", "2e", 0.8192, 0.25, 0.8711], ["C", "2e", 0.7568, 0.25, 0.5751], ["P", "2e", 0.2044, 0.25, 0.105], ["O", "2e", 0.1527, 0.25, 0.9456], ["O", "2e", 0.446, 0.25, 0.1409], ["O", "2e", 0.5686, 0.25, 0.619], ["O", "2e", 0.7855, 0.25, 0.4489], ["O", "2e", 0.929, 0.25, 0.6652], ["O", "4f", 0.0987, 0.0734, 0.1661]], "relaxed_in": "r²SCAN", "starting_structure": "a calculated one from the Alexandria database"}, "ground_state": {"method": "r²SCAN", "program": "dft", "energy_above_hull_meV_per_atom": 48, "magnetic_order": "none"}, "notes_on_the_results": {"notes": ["Where the asymmetry is near 1, Vzz's sign and axis say little."]}, "run_times": {"this_property": ["r²SCAN single point with electric field gradients (26 atoms, 90 k-points): 21 s on 16 vCPUs (Intel Xeon)."]}}